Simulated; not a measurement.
{"formula": "AgAlGe2O6", "space_group": "C2/c", "property": "point defect", "of": {"defect": "Ag vacancy"}, "method": {"name": "HSE06 supercell at one k-point, with the atoms held where r²SCAN left them after a search in PBEsol, and corrected for its size", "program": "VASP 6.6.1, with our DFT code for the band gap and the permittivities, and pydefect 0.10.1 for the correction", "known_error": "This sort of defect wasn't checked systematically, but donors' levels deeper than 0.1 eV were 0.3 eV from measured ones on average, and anion vacancies' 0.5 eV; it binds localised holes less deeply than our study in r²SCAN, by up to 2 eV in the widest gaps."}, "notes": ["Charges from +1 to −1 were calculated, in a supercell of 80 atoms whose images lie 10.2 Å apart. There, at one mean-value k-point, away from Γ, VASP relaxed six defect structures with PBEsol, and then, with r²SCAN, the best at each charge that the defect held. A relaxation stops, often at its first step in the second functional, once it is predicted to gain under 4 meV more in the first or 8 meV in the second, and that gain is counted. One that runs out of steps may have up to 50 meV left. The size correction (after Kumagai and Oba) uses a static permittivity of 6.1 to 8.9 by axis.", "The remaining notes are on the crystal's structure and ground state.", "r²SCAN puts Cu's and Ag's filled d levels too high, so such a compound's gap is typically 0.8 to 1.5 eV too narrow, and can close."], "caution": "Some of these results are doubtful; see the notes after them.", "values": {"host_band_gap_eV": 3.24, "stable_charges": [0, -1], "further_charges_may_be_stable": true, "transition_levels": [{"charges": "0/-1", "above_valence_band_eV": null, "below_conduction_band_eV": null}]}, "structure": {"cell": {"a": 9.997, "b": 10.932, "c": 5.432, "beta": 112.04}, "sites": [["Ag", "4e", 0, 0.0978, 0.25], ["Al", "4e", 0, 0.7855, 0.25], ["Ge", "8f", 0.1907, 0.417, 0.1875], ["O", "8f", 0.0928, 0.2894, 0.045], ["O", "8f", 0.1233, 0.1125, 0.6932], ["O", "8f", 0.1537, 0.4577, 0.4688]], "relaxed_in": "r²SCAN", "starting_structure": "a calculated one from the Alexandria database"}, "ground_state": {"method": "r²SCAN", "program": "our DFT code", "energy_above_hull_meV_per_atom": 75, "magnetic_order": "none"}, "notes_on_the_results": {"notes": ["VASP then ran HSE06 on two of the defect's structures and on the perfect cell, with the atoms held. Those are the states that were stable in r²SCAN or might become so, and the hybrid hasn't tested any other charge. The valence-band top is the perfect cell's highest level, moved by r²SCAN's step from its k-point to the true top, and the gap of 3.2 eV is HSE06's by our DFT code.", "As the Fermi level rises through the gap, the defect's charge goes from 0 to −1. (0/−1) isn't settled: at a charge of 0, the study in r²SCAN, with self-interaction taken out, traps its hole, and the hybrid binds it less than that study does, and by under 0.6 eV if at all, on a structure from that study. It isn't known whether the defect can turn positive.", "Counting from the valence-band top, the study from r²SCAN's energies, in the same gap, has (0/−1) at 1.37 eV. That study's energy at a charge of 0 isn't plain r²SCAN's, whose self-interaction tends to spread a carrier. The trapped hole's energy is taken from its orbital, as calculated in the same structure without that carrier.", "At a charge of −1, its 6 nearest O (at first 2.26 to 2.69 Å away) move by under 0.05 Å on average.", "With self-interaction taken out, the study in r²SCAN traps a hole 1.37 eV from the valence-band top, at a charge of 0. Methods can differ by half an eV or more on such a carrier, even on one structure.", "These further numbers aren't settled. A state at a charge of 0 isn't counted, since a carrier is bound less than in r²SCAN with its self-interaction taken out. If it is counted, then by HSE06's own states, at 0 and −1, (0/−1) lies 0.54 eV above the valence-band top.", "No starting structure put a second hole into the first one's distortion, so a state with two may lie lower than any here, which would deepen its level or add one.", "HSE06 often makes so wide a gap too narrow, by a few tenths of an eV or, in the widest, by over 2 eV, so levels may lie further from one edge or both than is given, and one just inside the true gap may be missed."]}, "run_times": {"this_property": ["Our DFT code, r²SCAN single point (20 atoms, 36 k-points): 11 s on 4 vCPUs (AMD EPYC).", "Our DFT code, HSE06 single point with band energies (20 atoms, 36 k-points, bands at 1 k-point): 84 s on 16 vCPUs (AMD EPYC).", "Our DFT code, r²SCAN single point with band energies (20 atoms, 75 k-points, bands at 4 k-points): 15 s on 4 vCPUs (AMD EPYC).", "Our DFT code, r²SCAN DFPT Γ-point phonons, permittivity and Born charges with their ground state (20 atoms, 60 k-points, further k-points of its own for the field's response): 91 s on 16 vCPUs (AMD EPYC).", "pydefect, finite-size charge corrections, 12 runs: 2 to 3 s each on 4 vCPUs (AMD EPYC), summing to 30 s.", "Its runs, timed or not, include those on the perfect crystal, and the semilocal search for the defect's structures."]}}